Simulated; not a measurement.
{"formula": "Ta2O5", "space_group": "C2/c", "property": "dielectric response", "method": {"name": "r²SCAN perturbation theory, at 0 K", "program": "dft", "known_error": "In our tests against measurements, in r²SCAN, electronic permittivities over 5, in transition metals' compounds, were typically 16% too high (12 crystals), and static ones from 20 to 40 were 16% off (20, mostly measured at room temperature)."}, "notes": ["The indices and the reflectance, at normal incidence, hold well below the gap and above the vibrations, and the polarisability is by Clausius and Mossotti's relation. A single permittivity is a mean over directions, and the single index and the reflectance follow from the mean electronic permittivity. The principal indices are listed lowest first, and the birefringence is their spread.", "Tensors have x along a and y in the plane of a and b, and a Born tensor is that of the atom at its site's listed position, with a row for each direction of the field. An element's sites are numbered in the structure's order.", "The listed frequencies are harmonic, at Γ and transverse, with each degenerate set given once. Stability away from Γ wasn't calculated.", "The values leave out spin–orbit coupling.", "The remaining notes are on the crystal's structure and ground state.", "In a wide-gap oxide of Ti, V, Nb, Ta, Mo or W, the gap in r²SCAN is typically 0 to 15% below the measured edge of absorption, by our tests."], "structure": {"cell": {"a": 12.82, "b": 4.867, "c": 5.534, "beta": 103.83}, "sites": [["Ta", "8f", 0.1402, 0.2463, 0.2654], ["O", "4e", 0, 0.1031, 0.25], ["O", "8f", 0.1102, 0.4453, 0.9751], ["O", "8f", 0.2049, 0.0706, 0.6275]], "relaxed_in": "r²SCAN", "starting_structure": "a calculated one from the Open Quantum Materials Database"}, "values": {"static_permittivity": 32.2, "electronic_permittivity": 5.14, "ionic_permittivity": 27.0, "refractive_index": 2.27, "principal_refractive_indices": [2.187, 2.228, 2.38], "birefringence": 0.193, "reflectance_below_the_gap": 0.15, "electronic_polarisability_Å3_per_formula_unit": 11.6, "static_permittivity_tensor": [[35.8, 0, -13.6], [0, 29.0, 0], [-13.6, 0, 31.6]], "electronic_permittivity_tensor": [[5.25, 0, -0.44], [0, 4.96, 0], [-0.44, 0, 5.19]], "born_charges_e": [{"site": "Ta", "mean": 7.13, "tensor": [[7.31, 0.31, -0.73], [-0.69, 6.92, -0.38], [-0.78, 0.81, 7.18]]}, {"site": "O1", "mean": -2.85, "tensor": [[-6.0, 0, -0.13], [0, -1.44, 0], [-0.12, 0, -1.12]]}, {"site": "O2", "mean": -2.72, "tensor": [[-1.34, -0.74, 0.81], [-0.43, -2.92, 1.95], [0.59, 2.39, -3.92]]}, {"site": "O3", "mean": -2.98, "tensor": [[-2.97, -1.47, -0.02], [-1.2, -3.28, 1.37], [0.25, 0.96, -2.7]]}], "infrared_active_frequencies_cm-1": [155, 197, 206, 221, 221, 258, 298, 318, 319, 409, 446, 456, 467, 483, 496, 716, 824, 920], "permittivity_that_each_adds": [1.14, 8.98, 2.34, 2.12, 0.48, 4.81, 0.37, 2.16, 0.04, 0.33, 0.44, 1.01, 0.29, 1.14, 0.38, 0.74, 0.15, 0.13], "other_optical_frequencies_cm-1": [85, 88, 99, 147, 183, 227, 233, 247, 288, 315, 378, 382, 444, 447, 455, 474, 569, 593, 638, 712, 958], "highest_polar_longitudinal_frequency_cm-1": 986}, "measured": ["Measured on Ta2O5 (phase not stated): electronic permittivity 4.8.", "Measured on Ta2O5 (phase not stated): electronic permittivity 4.84 (refractive index squared).", "Measured on Ta2O5 (phase not stated): electronic permittivity 4.84 (from refractive index squared).", "Measured on Ta2O5 (phase not stated): refractive index 2.28 (at 400 nm).", "Measured on Ta2O5 (phase not stated): refractive index 2.24 (single crystal, at 514.5 nm).", "Measured on Ta2O5 (phase not stated): static permittivity 26.", "Measured on Ta2O5 (phase not stated): static permittivity 26 (approximate)."], "ground_state": {"method": "r²SCAN", "program": "dft", "energy_above_hull_meV_per_atom": 0, "magnetic_order": "none"}, "notes_on_the_results": {"notes": ["Of the 27.0 that the ions add to the mean permittivity, 8.98 comes from the vibration at 197 cm⁻¹ (kinetic energy 60% O and 40% Ta), 4.81 from that at 258 cm⁻¹ (72% O and 28% Ta) and 2.34 from that at 206 cm⁻¹ (70% O and 30% Ta). The lowest vibration that adds 0.1 or more is at 155 cm⁻¹ (85% Ta and 15% O), and adds 1.14. The polar vibrations' mean frequency, weighted by what each adds and taken over inverse squares, is 232 cm⁻¹.", "The lowest optical vibration's kinetic energy is 92% Ta, and the highest one's 99% O.", "The structure's symmetry forbids piezoelectricity."]}, "run_times": {"this_property": ["r²SCAN DFPT Γ-point phonons, permittivity and Born charges with their ground state (14 atoms, 60 k-points, 96-point k-mesh for the field's response in a reduced basis): 5.9 min on 16 vCPUs (Intel Xeon)."]}}